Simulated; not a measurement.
{"material": "Ag/Ru", "family": "boundaries between two metals", "design": {"metal": "Ag", "partner": "Ru"}, "subject": "The boundary between the closest-packed planes of two metals", "method": "The DFT code: r²SCAN with PAW at 420 eV and Gaussian smearing of 0.2 eV, extrapolated to none, with Fe, Co and Ni ferromagnetic. A periodic stack has five closest-packed layers of each metal, in the smallest cell of any rotation that matches within 3%, or else 5%. The learned potential PET-OMat picks the best of 16 translations and sets the stack's period, and DFT then relaxes the atoms. Co is fcc. The clean faces are slabs of eight layers.", "check_against_measurements": {"summary": "Seven pairs were compared with values from hot multilayers and particles: Ag/Ni (0.76 J/m² for epitaxial layers, Josell 1993, or 0.44, Lewis 2000, while ours is turned by 30°), Ag/Co and Ag/Fe (An 2002 and 2003), Al/Pb (Shi 2002), Cu/Co (Watanabe 2008), Cu/Fe (0.52 to 3.3, Monzen 2002 and others) and Cu/Mo (only the geometric mean of an estimate of 0.5 to 2.0, Yeom 2024). The change between two pairs was 0.19 J/m² off, against 0.51 for predicting no change, but for the two pairs that were measured lowest, ours were 4.0 and 2.1 times the values for the same planes. No pair with Au or an hcp metal was checked, and nor was the work of separation.", "properties": {"energy of the boundary between the two metals": {"bar": "missed, with an error of 0.58 in the logarithm of the ratio between two pairs, against a bar of 0.45 and 1.07 for predicting no change, though it met an easier bar of 0.30 J/m² in their difference", "least_change_taken_as_resolved": "0.3 J/m²"}}}, "limits": "The boundary is abrupt, clean and at 0 K, and whether the two metals would mix or react there isn't tested. Its rotation is the one that gives a small cell, which needn't be the lowest in energy, and a real film may choose another. The result is the mean of the stack's two boundaries.", "values": [{"property": "energy of the boundary between the two metals", "value": 1.353, "unit": "J/m²"}, {"property": "work of separation", "value": 2.404, "unit": "J/m²"}], "report": "Ag is fcc, with neighbours 2.903 Å apart in its (111) plane, whose clean face costs 0.91 J/m².\nRu is hcp, with neighbours 2.704 Å apart in its (0001) plane, whose clean face costs 2.85 J/m².\nThe joint's cell sets 12 Ag against 13 Ru in each of five layers. To fit, their closest-packed rows are turned 16° apart, and they share a mismatch of 3.1%. The learned potential PET-OMat found and first relaxed its structure, and r²SCAN in the DFT code relaxed its atoms further if its forces asked for that. The stack's period is the potential's, and DFT's stress corrects the energy for it.\nAt 0 K the boundary costs 1.35 J/m² over the equally strained crystals. Parting it into the two unstrained, clean faces takes 2.40 J/m².", "cells": [{"cell": "periodic stack of the two metals", "k_mesh": [4, 4, 2], "energy_eV": -839116.5237653764, "stress_GPa": [[4.1749, 0.0167, -0.017], [0.0167, 4.1534, 0.004], [-0.017, 0.004, -0.6384]], "total_site_moment_bohr_magnetons": 0.0, "start_made_by": "relaxation in the learned potential PET-OMat", "start_angstrom": {"symbols": ["Ag", "Ag", "Ag", "Ag", "Ag", "Ag", "Ag", "Ag", "Ag", "Ag", "Ag", "Ag", "Ag", "Ag", "Ag", "Ag", "Ag", "Ag", "Ag", "Ag", "Ag", "Ag", "Ag", "Ag", "Ag", "Ag", "Ag", "Ag", "Ag", "Ag", "Ag", "Ag", "Ag", "Ag", "Ag", "Ag", "Ag", "Ag", "Ag", "Ag", "Ag", "Ag", "Ag", "Ag", "Ag", "Ag", "Ag", "Ag", "Ag", "Ag", "Ag", "Ag", "Ag", "Ag", "Ag", "Ag", "Ag", "Ag", "Ag", "Ag", "Ru", "Ru", "Ru", "Ru", "Ru", "Ru", "Ru", "Ru", "Ru", "Ru", "Ru", "Ru", "Ru", "Ru", "Ru", "Ru", "Ru", "Ru", "Ru", "Ru", "Ru", "Ru", "Ru", "Ru", "Ru", "Ru", "Ru", "Ru", "Ru", "Ru", "Ru", "Ru", "Ru", "Ru", "Ru", "Ru", "Ru", "Ru", "Ru", "Ru", "Ru", "Ru", "Ru", "Ru", "Ru", "Ru", "Ru", "Ru", "Ru", "Ru", "Ru", "Ru", "Ru", "Ru", "Ru", "Ru", "Ru", "Ru", "Ru", "Ru", "Ru", "Ru", "Ru", "Ru", "Ru"], "cell": [[9.901497, 0.0, 0.0], [4.950749, 8.574948, 0.0], [-0.175896, -1.586115, 22.887247]], "positions": [[12.31602, 7.206196, -0.058381], [11.553081, 5.691621, 2.401895], [10.708952, 4.253322, 4.783917], [12.379968, 7.094006, 7.200559], [11.512222, 5.732649, 9.657246], [9.939037, 5.74721, 0.066311], [9.071147, 4.240674, 2.3908], [8.226661, 2.801576, 4.738848], [9.882551, 5.687619, 7.208176], [8.959303, 4.29537, 9.530766], [9.968509, 2.832528, -0.076241], [9.059157, 1.380706, 2.306274], [8.243308, -0.055251, 4.744502], [9.881229, 2.827675, 7.144869], [9.145466, 1.435937, 9.517097], [7.370035, 7.009427, 0.065251], [6.58069, 5.640814, 2.41519], [5.743824, 4.221485, 4.779493], [7.394616, 7.090319, 7.249455], [6.479719, 5.586581, 9.615095], [7.521284, 4.187098, -0.013444], [6.568776, 2.797452, 2.34409], [5.744739, 1.374124, 4.778115], [7.386212, 4.227273, 7.15207], [6.57824, 2.700407, 9.510871], [7.410128, 1.428268, -0.098856], [6.574768, -0.033215, 2.359549], [5.765448, -1.464893, 4.813499], [7.418815, 1.361714, 7.133016], [6.706125, -0.090971, 9.608122], [4.977663, 5.578257, -0.059901], [4.103522, 4.23268, 2.368355], [3.26209, 2.813266, 4.799911], [4.920119, 5.647261, 7.204229], [4.055883, 4.162443, 9.649727], [4.880684, 2.781803, -0.072283], [4.073734, 1.389966, 2.403648], [3.269167, -0.043428, 4.841574], [4.908141, 2.792002, 7.190698], [4.152973, 1.303624, 9.651433], [4.813674, 0.008742, 0.02144], [4.098338, -1.464465, 2.45038], [3.280617, -2.905915, 4.814851], [4.938241, -0.055291, 7.241277], [4.033041, -1.492126, 9.657953], [2.492729, 4.323004, -0.066754], [1.629791, 2.827963, 2.360502], [0.800383, 1.383362, 4.770948], [2.445403, 4.254339, 7.209686], [1.599069, 2.924258, 9.620015], [2.359318, 1.340047, -0.042532], [1.612179, -0.050984, 2.39091], [0.807868, -1.487006, 4.797272], [2.446943, 1.390839, 7.243624], [1.657211, 0.017948, 9.656387], [-0.06478, -0.121875, -0.09533], [-0.836956, -1.487883, 2.336348], [-1.66098, -2.905921, 4.786893], [-0.004387, -0.058953, 7.185608], [-0.771875, -1.491963, 9.646385], [22.371506, 14.422831, 12.103792], [21.17926, 13.336763, 14.129483], [22.326797, 14.421882, 16.225911], [21.176874, 13.334747, 18.330327], [22.348096, 14.441442, 20.328469], [21.575166, 11.807884, 12.132103], [20.410798, 10.690936, 14.128987], [21.553062, 11.782969, 16.233347], [20.409329, 10.676768, 18.341288], [21.523558, 11.812754, 20.347516], [20.760503, 9.173831, 12.103596], [19.653365, 8.035214, 14.119111], [20.793021, 9.137287, 16.231343], [19.667441, 8.028651, 18.336034], [20.790542, 9.133318, 20.365823], [19.675464, 13.788612, 12.092114], [18.520061, 12.666999, 14.129049], [19.655113, 13.76273, 16.233877], [18.518248, 12.658499, 18.344278], [19.670868, 13.780162, 20.362418], [18.899015, 11.135639, 12.099523], [17.753527, 10.017212, 14.119582], [18.891771, 11.119026, 16.236585], [17.752685, 10.015205, 18.344393], [18.886089, 11.121516, 20.382658], [18.132246, 8.480635, 12.080418], [16.99068, 7.382615, 14.118128], [18.136316, 8.479486, 16.226773], [16.993549, 7.396601, 18.332426], [18.175115, 8.47974, 20.365729], [17.007351, 13.064933, 12.091171], [15.864693, 11.981772, 14.130023], [16.994692, 13.087348, 16.236342], [15.843513, 11.980834, 18.335815], [16.982656, 13.046163, 20.3622], [16.213589, 10.408994, 12.100901], [15.073113, 9.34747, 14.125171], [16.227481, 10.447855, 16.232306], [15.069332, 9.357251, 18.335597], [16.21629, 10.443953, 20.367566], [15.453934, 7.814136, 12.095795], [14.31, 6.72165, 14.125621], [15.464852, 7.820243, 16.226352], [14.327801, 6.732371, 18.333889], [15.48739, 7.850529, 20.366359], [14.343805, 12.396207, 12.130131], [13.178396, 11.333183, 14.136473], [14.326459, 12.426934, 16.230945], [13.160903, 11.327205, 18.329136], [14.296283, 12.419516, 20.327719], [13.522491, 9.792452, 12.127308], [12.398198, 8.687287, 14.127588], [13.552341, 9.790126, 16.230263], [12.415914, 8.685406, 18.334391], [13.511767, 9.803705, 20.364211], [12.762283, 7.159227, 12.089994], [11.664401, 6.044697, 14.127682], [12.798715, 7.154642, 16.23044], [11.675187, 6.047188, 18.334369], [12.813747, 7.135199, 20.372024], [10.143072, 6.483096, 12.099168], [9.007559, 5.391611, 14.128646], [10.14304, 6.494354, 16.227344], [8.999709, 5.395957, 18.324578], [10.157815, 6.455188, 20.341819]]}, "relaxed_by_dft_angstrom": {"symbols": ["Ag", "Ag", "Ag", "Ag", "Ag", "Ag", "Ag", "Ag", "Ag", "Ag", "Ag", "Ag", "Ag", "Ag", "Ag", "Ag", "Ag", "Ag", "Ag", "Ag", "Ag", "Ag", "Ag", "Ag", "Ag", "Ag", "Ag", "Ag", "Ag", "Ag", "Ag", "Ag", "Ag", "Ag", "Ag", "Ag", "Ag", "Ag", "Ag", "Ag", "Ag", "Ag", "Ag", "Ag", "Ag", "Ag", "Ag", "Ag", "Ag", "Ag", "Ag", "Ag", "Ag", "Ag", "Ag", "Ag", "Ag", "Ag", "Ag", "Ag", "Ru", "Ru", "Ru", "Ru", "Ru", "Ru", "Ru", "Ru", "Ru", "Ru", "Ru", "Ru", "Ru", "Ru", "Ru", "Ru", "Ru", "Ru", "Ru", "Ru", "Ru", "Ru", "Ru", "Ru", "Ru", "Ru", "Ru", "Ru", "Ru", "Ru", "Ru", "Ru", "Ru", "Ru", "Ru", "Ru", "Ru", "Ru", "Ru", "Ru", "Ru", "Ru", "Ru", "Ru", "Ru", "Ru", "Ru", "Ru", "Ru", "Ru", "Ru", "Ru", "Ru", "Ru", "Ru", "Ru", "Ru", "Ru", "Ru", "Ru", "Ru", "Ru", "Ru", "Ru", "Ru"], "cell": [[9.901497, 0.0, 0.0], [4.950749, 8.574948, 0.0], [-0.175896, -1.586115, 22.887247]], "positions": [[12.327999, 7.196384, -0.019872], [11.554013, 5.688883, 2.415775], [10.708919, 4.254323, 4.783877], [12.377565, 7.091659, 7.180671], [11.511842, 5.720819, 9.622135], [9.931839, 5.746767, 0.094274], [9.069359, 4.240919, 2.409467], [8.227017, 2.80186, 4.743025], [9.885281, 5.686748, 7.188904], [8.972065, 4.28302, 9.497883], [9.957254, 2.842027, -0.036042], [9.057014, 1.382159, 2.325816], [8.243727, -0.054524, 4.74463], [9.883503, 2.825246, 7.128357], [9.134727, 1.428161, 9.487013], [7.373973, 7.026168, 0.096603], [6.580201, 5.639863, 2.431558], [5.744108, 4.220893, 4.782491], [7.39671, 7.089803, 7.226682], [6.487673, 5.592752, 9.57545], [7.505827, 4.189988, 0.024746], [6.566511, 2.795797, 2.365146], [5.744667, 1.374825, 4.780479], [7.38832, 4.228132, 7.136178], [6.579364, 2.71001, 9.482119], [7.401959, 1.421769, -0.06239], [6.574688, -0.035487, 2.379216], [5.765103, -1.464983, 4.80861], [7.417056, 1.360638, 7.11843], [6.691901, -0.095093, 9.568995], [4.982922, 5.58255, -0.022739], [4.102993, 4.23207, 2.386722], [3.261383, 2.813225, 4.801783], [4.920301, 5.649899, 7.18662], [4.063416, 4.165427, 9.616276], [4.877266, 2.782955, -0.037715], [4.07507, 1.392068, 2.422088], [3.268797, -0.044072, 4.83614], [4.908362, 2.794132, 7.176625], [4.151451, 1.303442, 9.616116], [4.819644, 0.005819, 0.055646], [4.09905, -1.46508, 2.466021], [3.281089, -2.906529, 4.812059], [4.935965, -0.055722, 7.219078], [4.035996, -1.498113, 9.621265], [2.491623, 4.325425, -0.034772], [1.62935, 2.829176, 2.381297], [0.799399, 1.383538, 4.770766], [2.448559, 4.25399, 7.191097], [1.608339, 2.909476, 9.5795], [2.361387, 1.357332, -0.002609], [1.613788, -0.048168, 2.409906], [0.808571, -1.487922, 4.795774], [2.447442, 1.387506, 7.220869], [1.655713, 0.011447, 9.620505], [-0.058364, -0.111391, -0.059148], [-0.83414, -1.487888, 2.357035], [-1.660808, -2.905511, 4.785344], [-0.006072, -0.061316, 7.168241], [-0.777633, -1.489201, 9.612158], [22.373423, 14.430926, 12.0697], [21.179392, 13.334993, 14.10298], [22.327197, 14.422214, 16.224056], [21.176184, 13.333727, 18.357727], [22.347657, 14.443036, 20.362931], [21.571871, 11.80944, 12.098875], [20.409548, 10.6896, 14.101706], [21.552918, 11.784162, 16.235139], [20.408315, 10.675779, 18.367898], [21.518381, 11.811168, 20.38049], [20.754755, 9.171455, 12.07064], [19.652512, 8.035808, 14.092322], [20.792775, 9.138834, 16.231518], [19.666035, 8.030181, 18.363112], [20.78688, 9.136039, 20.398416], [19.677956, 13.791224, 12.059227], [18.519066, 12.665938, 14.1023], [19.65541, 13.763009, 16.234212], [18.517332, 12.657851, 18.370341], [19.668416, 13.776958, 20.394262], [18.899441, 11.133776, 12.066167], [17.753714, 10.017355, 14.091269], [18.890155, 11.119204, 16.23828], [17.752258, 10.014318, 18.37345], [18.884392, 11.123681, 20.417863], [18.132897, 8.481294, 12.043536], [16.991072, 7.383535, 14.090655], [18.136105, 8.479708, 16.225605], [16.993251, 7.395618, 18.361183], [18.176871, 8.482972, 20.401182], [17.00868, 13.061634, 12.057434], [15.864874, 11.982912, 14.103305], [16.993427, 13.086759, 16.23669], [15.843829, 11.98028, 18.362706], [16.985193, 13.043596, 20.39306], [16.217995, 10.40489, 12.066585], [15.075467, 9.34781, 14.098316], [16.227128, 10.446455, 16.23259], [15.070942, 9.355756, 18.3617], [16.218238, 10.442621, 20.401211], [15.454926, 7.815966, 12.063425], [14.311953, 6.719969, 14.099641], [15.465781, 7.819389, 16.225394], [14.326889, 6.732457, 18.360153], [15.489819, 7.854015, 20.400499], [14.346144, 12.399369, 12.097366], [13.178208, 11.33346, 14.108854], [14.326046, 12.42651, 16.230254], [13.162745, 11.326731, 18.355069], [14.298921, 12.415195, 20.36095], [13.523762, 9.789191, 12.095394], [12.399728, 8.687446, 14.101099], [13.551614, 9.790261, 16.23113], [12.4158, 8.685654, 18.359653], [13.509592, 9.802282, 20.39813], [12.76087, 7.159742, 12.057445], [11.66531, 6.045604, 14.101567], [12.798335, 7.154989, 16.229715], [11.673826, 6.049084, 18.359711], [12.814493, 7.133347, 20.405622], [10.141305, 6.484168, 12.066544], [9.006887, 5.3937, 14.102797], [10.143286, 6.494509, 16.225549], [8.998539, 5.396245, 18.353115], [10.160895, 6.46046, 20.373936]]}}], "run_times": ["r²SCAN equation of state in the DFT code (1 atoms): 14 s on 16 vCPUs (Intel Xeon).", "r²SCAN lattice constants in the DFT code (2 atoms): 54 s on 16 vCPUs (Intel Xeon).", "search for the joint's structure with the learned potential PET-OMat (125 atoms): 38 s on 16 vCPUs (AMD EPYC).", "r²SCAN relaxation (125 atoms): 496 s on 60 vCPUs (AMD EPYC).", "r²SCAN energy of the strained crystal, 4 runs (1 atoms): 7 to 38 s each on 16 vCPUs (AMD EPYC, Intel Xeon).", "r²SCAN relaxation, 2 runs (8 atoms): 14 to 21 s each on 16 vCPUs (Intel Xeon)."]}